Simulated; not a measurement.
{"formula": "MgPaPuO6", "space_group": "P-31c", "property": "magnetic ground state among collinear orders", "method": {"name": "r²SCAN+U (U = 1 eV on Pu)", "program": "dft", "known_error": "Our tests don't give its error for the magnetic order of a compound of Np or Pu, and it can choose the wrong order, or give one to a crystal that really has none."}, "notes": ["The moments are spins alone, and a site's is that within a sphere whose radius is about 0.4 of its atom's shortest bond.", "The values with spin–orbit coupling rest on a further run, with no atom moved and the spins started along c. All the others leave it out. A small change in an actinide's spin doesn't show that the coupling matters little.", "Few compounds of Pa have been made, so a missing competing phase is likelier than usual.", "The moments on plutonium are the spins alone, without the orbital moment, which opposes the spin and is usually as large or larger. The real moments on plutonium, and their order, may be quite different, or they may vanish.", "With spin–orbit coupling a gap in r²SCAN+U is usually too narrow, so it needn't be nearer the real one than the gap without."], "caution": "Some of these results are doubtful; see the notes after them.", "structure": {"cell": {"a": 5.375, "c": 9.644}, "sites": [["Mg", "2c", "1/3", "2/3", 0.25], ["Pa", "2b", 0, 0, 0], ["Pu", "2d", "2/3", "1/3", 0.25], ["O", "12i", 0.0042, 0.3365, 0.1315]], "relaxed_in": "r²SCAN+U (U = 1 eV on Pu)", "starting_structure": "a calculated one from the Alexandria database"}, "values": {"magnetic_order": "ferromagnetic", "kind_of_order_is_decided_in_this_method": false, "net_moment_μB_per_formula_unit": 3.0, "magnetisation_T": 0.29, "site_moments_μB": {"Pu": 2.77, "O": -0.03}, "with_spin_orbit": {"sizes_of_spin_moments_μB": {"Pu": 2.59}, "net_spin_moment_μB_per_formula_unit": 2.84}, "without_it_on_the_same_k_points": {"sizes_of_spin_moments_μB": {"Pu": 2.77}, "net_spin_moment_μB_per_formula_unit": 3.0}, "list_of_orders": [{"order": "spins opposed in none of the Pu–Pu pairs at 5.37 Å and half at 5.73 Å", "energy_meV_per_magnetic_atom": 0.0}, {"order": "spins opposed in none of the Pu–Pu pairs at 5.37 Å and all at 5.73 Å", "energy_meV_per_magnetic_atom": 0.0}, {"order": "parallel spins", "energy_meV_per_magnetic_atom": 0}, {"order": "spins opposed in 2/3 of the Pu–Pu pairs at 5.37 Å and 2/3 at 5.73 Å", "energy_meV_per_magnetic_atom": 1.7}]}, "ground_state": {"method": "r²SCAN+U", "program": "dft", "energy_above_hull_meV_per_atom": 101}, "notes_on_the_results": {"notes": ["By their coarse meshes of k-points, the list's energies can be several meV off.", "The magnetic order is undecided, since the lowest states are too close to rank with confidence. One of them has opposed spins and no net moment, and the values are for another.", "This is the lowest state found from seven collinear starts. The list's distances and energies, per Pu, are from rougher runs with fewer k-points, on the structure relaxed from parallel spins. The gap depends on the order: in r²SCAN+U and on the same k-points, another state, with opposed spins and no net moment, has a gap that is 0.11 eV wider. The list leaves out further states, from +1.7 up.", "The electrons with a U may settle in several states, and this is the lowest that a search found in this cell. A run that starts from free atoms' orbitals, with high parallel spins, ends instead in a metal. That lies 68 meV per atom above the lowest state that a search of the orbitals finds, with both on a starting guess that a learned potential had relaxed and DFT hadn't."]}}